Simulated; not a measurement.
{"formula": "SrBiS2F", "space_group": "P4/nmm", "property": "quasiparticle band gap", "method": {"name": "G₀W₀ from r²SCAN, without phonons or spin–orbit coupling, but for the values that name the coupling", "program": "dft", "known_error": "In our tests on nine simple compounds of Tl, Pb or Bi, G₀W₀ from r²SCAN was 0.3 eV too wide on average with spin–orbit coupling."}, "notes": ["For the gap with spin–orbit coupling, each band edge is moved as the coupling moves it in r²SCAN.", "The DFT code gives the quasiparticle levels, and our own scripts extrapolate them in plane waves and k-points and interpolate them onto a denser mesh of k-points.", "Coordinates of k are in the reciprocal axes of the conventional cell.", "The remaining notes are on the crystal's structure and ground state.", "The ground state's two gaps alone don't show whether spin–orbit coupling has inverted the bands."], "values": {"band_gap_eV": 1.41, "gap_type": "direct", "valence_top_at": "near k = (0.48, 0, 0)", "conduction_bottom_at": "near k = (0.48, 0, 0)", "least_direct_gap_eV": 1.41, "numerical_error_eV": 0.06, "quasiparticle_weight_at_valence_top": 0.75, "quasiparticle_weight_at_conduction_bottom": 0.77, "gap_between_the_same_states_in_r²SCAN_eV": 1.02, "gap_between_the_same_states_with_bare_exchange_eV": 5.1, "band_gap_with_spin_orbit_eV": 0.9, "least_direct_gap_with_spin_orbit_eV": 0.9}, "measured": ["Measured: band gap 1.07 eV (tetragonal layered, powder, optical absorption).", "Measured: optical gap 1.07 eV (at an unstated temperature, by optical absorption, on a powder)."], "structure": {"origin_choice": 2, "cell": {"a": 4.03, "c": 13.905}, "sites": [["Sr", "2c", 0.25, 0.25, 0.1031], ["Bi", "2c", 0.25, 0.25, 0.6315], ["S", "2c", 0.25, 0.25, 0.3891], ["S", "2c", 0.25, 0.25, 0.81], ["F", "2a", 0.75, 0.25, 0]], "relaxed_in": "r²SCAN+rVV10", "starting_structure": "a measured one from the Crystallography Open Database"}, "ground_state": {"method": "r²SCAN+rVV10", "program": "dft", "energy_above_hull_meV_per_atom": 0, "band_gap_eV": 1.0, "band_gap_with_spin_orbit_eV": 0.49, "magnetic_order": "none"}, "notes_on_the_results": {"notes": ["G₀W₀ starts from r²SCAN without rVV10, whose gap on this structure is 1.02 eV.", "On 72 k-points, with the screening and the empty bands cut off at 100 eV, G₀W₀'s gap is an unconverged 1.24 eV. Extrapolating the mesh, from 36 and 72 points, changes that by +0.02 eV. Extrapolating the basis, by runs with harder PAW files and cutoffs of up to 260 eV on a coarser mesh, and by a remainder that is fitted to higher cutoffs in small cells, changes it by +0.15 eV. The numerical error is about ±0.06 eV, mostly from the basis.", "With the coupling, r²SCAN's least direct gap is 0.51 eV. Its bands are taken not to be inverted, since the states on the gap's two sides don't exchange their weights on the elements."]}, "run_times": {"this_property": ["G₀W₀@r²SCAN quasiparticle energies with their ground state, 4 runs (10 atoms): from 12 s (4 k-points, 557 bands, 100 eV screening cutoff) to 39 s (36 k-points, 557 bands, 100 eV screening cutoff) on 4 vCPUs (AMD EPYC), summing to 1.9 min.", "G₀W₀@r²SCAN quasiparticle energies with their ground state, 2 runs (10 atoms): 36 s (72 k-points, 557 bands, 100 eV screening cutoff) and 37 s (4 k-points, 2,202 bands, 260 eV screening cutoff) on 16 vCPUs (AMD EPYC).", "r²SCAN+rVV10 single point with band energies, 2 runs (10 atoms, 36 k-points): 8 s (bands at 14 k-points) and 8 s (bands at 5 k-points) on 4 vCPUs (AMD EPYC).", "r²SCAN single point, 2 runs (10 atoms): 7 s (36 k-points) and 11 s (243 k-points) on 4 vCPUs (AMD EPYC).", "r²SCAN single point with band energies, 5 runs (10 atoms, 36 k-points): from 6 s (bands at 8 k-points) to 10 s (bands at 41 k-points) on 4 vCPUs (AMD EPYC), summing to 38 s.", "r²SCAN+SOC single point with band energies (10 atoms, 36 k-points, with a search for the band edges over many further k-points): 10 s on 16 vCPUs (AMD EPYC).", "r²SCAN+SOC single point with band energies (10 atoms, 36 k-points, bands at 7 k-points): 16 s on 4 vCPUs (AMD EPYC).", "r²SCAN single point with band energies, 2 runs (10 atoms, 36 k-points): 7 s (bands at 5 k-points) and 8 s (bands at 7 k-points) on 4 vCPUs (AMD EPYC).", "Together these used 37 vCPU-minutes."]}}